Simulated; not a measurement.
{"formula": "Rb3As5O9", "space_group": "P31m", "property": "refractive index and optical absorption", "method": {"name": "r²SCAN by independent particles, moved to HSE06's gap, without excitons, local fields, phonons or spin–orbit coupling", "program": "dft", "known_error": "In our tests on 54 crystals with direct gaps over 1.2 eV, it missed the refractive index measured below the gap by 3% on average, while Abbe numbers were about a quarter too high, and absorption near the edge was often only half the measured."}, "notes": ["The remaining notes are on the crystal's structure and ground state.", "The gap in r²SCAN is typically 20 to 30% too narrow, by our tests."], "values": {"refractive_index_at_long_wavelengths": 1.74, "electronic_permittivity": 3.01, "refractive_index_at_589_nm": 1.77, "refractive_index_at_589_nm_by_polarisation": {"across c": 1.79, "along c": 1.74}, "birefringence_at_long_wavelengths": 0.034, "birefringence_at_589_nm": 0.045, "abbe_number": 28, "onset_of_direct_absorption_at_1_per_μm_eV": 4.47, "onset_above_band_gap_eV": 0.12, "onset_of_direct_absorption_at_10_per_μm_eV": 4.89, "direct_absorption_at_589_nm_per_μm": 0, "efficiency_of_an_ideal_solar_cell_0.5_μm_thick_by_direct_absorption_percent": 0.0}, "structure": {"cell": {"a": 8.431, "c": 5.754}, "sites": [["Rb", "3c", 0.3823, 0, 0], ["As", "2b", "1/3", "2/3", 0.4819], ["As", "3c", 0.7457, 0, 0.5118], ["O", "3c", 0.6816, 0, 0.2357], ["O", "6d", 0.1874, 0.7212, 0.6469]], "relaxed_in": "r²SCAN", "starting_structure": "a guess, made by putting other elements into another crystal's structure, and relaxing or resizing it with learned potentials"}, "ground_state": {"method": "r²SCAN", "program": "dft", "energy_above_hull_meV_per_atom": 7, "magnetic_order": "none"}, "notes_on_the_results": {"notes": ["Every transition is moved up by 0.77 eV, which makes the least direct gap 4.39 eV, as in HSE06. The band gap in HSE06 is 4.35 eV, and without phonons nothing is absorbed between the two.", "The transition across r²SCAN's least direct gap, at A, is weak: its Kane energy 2|p|²/m is 0.59 eV, as a mean over polarisations (0.89 across c and 0.00 along c). That is summed over the 2 transitions within about 0.03 eV of the lowest. The first transition at that point whose mean Kane energy is 1 eV or more lies 1.06 eV higher.", "Some polarisation reaches 1 per μm at 4.43 eV, and at 4.91 eV all of them do, a spread of 0.48 eV. By axis, it is first reached at 4.43 eV across c and 4.91 eV along c.", "Up to 11 eV, the mean ε₂, smoothed by 0.1 eV, has peaks of 1.7 at 5.1 eV, 3.7 at 6.4 eV, 3.0 at 7.2 eV and 3.3 at 10.3 eV.", "The onsets share the error of HSE06's gap. In our tests on crystals other than halides to which it gave 4 to 6 eV, HSE06 missed 14 measured band gaps by 0.4 eV on average, nearly always too narrow, and 28 edges of absorption by as much, either way."]}, "run_times": {"this_property": ["HSE06 single point (17 atoms, 24 k-points): 28 s on 16 vCPUs (Intel Xeon).", "r²SCAN single point with independent-particle optics (17 atoms, 80 k-points, 146 bands, k·p interpolation between the k-points): 1.8 min on 4 vCPUs (Intel Xeon).", "r²SCAN single point with independent-particle optics (17 atoms, 80 k-points, 1 k-point for the optics, 36 empty bands): 52 s on 4 vCPUs (Intel Xeon).", "Together these used 18 vCPU-minutes."]}}